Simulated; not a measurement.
{"formula": "Cs2CeS2Br2", "space_group": "I4/mmm", "property": "Bader charges", "method": {"name": "r²SCAN+rVV10, with Bader's analysis of the density", "program": "our DFT code", "known_error": "In our tests on over 100 crystals, our DFT code's and VASP's mean charges of an element differed by 0.01 e in the median, and by about 0.3 e at most, in perchlorates, where our DFT code's match a calculation with all the electrons."}, "notes": ["A Bader charge is not an oxidation state: in a salt it's usually smaller, and in an alloy it also counts how the atoms share the space.", "Our own script averages the atoms' charges, and gives any maximum of the density on a bond between two like atoms of a non-metal or metalloid to those atoms.", "The remaining notes are on the crystal's structure and ground state.", "r²SCAN leaves the 4f electron of trivalent Ce at the Fermi level, which can make an insulator a metal. A partly filled 4f shell has several states in r²SCAN, and a calculation can end in one that is up to 0.1 eV per atom above the lowest."], "caution": "The crystal's structure or ground state is in some doubt; see the notes after the results.", "structure": {"cell": {"a": 5.318, "c": 18.07}, "sites": [["Cs", "4e", 0, 0, 0.3627], ["Ce", "2a", 0, 0, 0], ["S", "4c", 0, 0.5, 0], ["Br", "4e", 0, 0, 0.1619]], "relaxed_in": "r²SCAN+rVV10", "starting_structure": "a calculated one from the Alexandria database"}, "values": {"mean_charges_e": {"Cs": 0.83, "Ce": 1.97, "S": -1.08, "Br": -0.74}, "mean_basin_volumes_Å3": {"Cs": 38.4, "Ce": 18.6, "S": 31.9, "Br": 43.8}}, "ground_state": {"method": "r²SCAN+rVV10", "program": "our DFT code", "energy_above_hull_meV_per_atom": 90, "magnetic_order": "none"}, "notes_on_the_results": {"notes": ["The basins leave out 3% of the cell, where the density is under 0.001 electrons per bohr³.", "The remaining notes are on the crystal's structure and ground state.", "At its size, the gap in r²SCAN+rVV10 is typically 20 to 40% too narrow, by our tests, and can be under half the real one.", "Its Ce comes out tetravalent, with no moment, which is doubtful in a compound without N, O, F or Cl: in our tests Ce was trivalent in all 30 such compounds that had a gap and a measured structure, though most of their formulas ask for that. So the real crystal, if it exists, may have moments on Ce, and then a narrower gap or none, whatever the method's usual error."]}, "run_times": {"this_property": ["Our DFT code, r²SCAN+rVV10 single point with Bader charges (7 atoms, 147 k-points): 44 s on 4 vCPUs (Intel Xeon)."]}}